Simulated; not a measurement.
{"formula": "Ag3Zr3S8", "space_group": "R-3m", "property": "orbital make-up of the electronic states", "method": {"name": "r²SCAN, with Löwdin's projections of the states", "program": "our DFT code", "known_error": "In our tests on 61 crystals, our DFT code and VASP agreed within 0.05 eV on a centre and 1 point on a share nine times in ten, but another choice of orbitals often changes a share by 10 to 60% of itself, and typically moves a centre by 0.1 eV, or by 0.3 for an early metal's d and 0.7 for a metal's p."}, "notes": ["Our DFT code projects the states on free atoms' orbitals, made orthogonal by Löwdin's method, and our own script averages over energy, so counts and shares are approximate.", "A shell's centre is the mean energy of the middle 80% of its filled states, over all its element's atoms, and its marks are the means around their 10% and 90% points. Its count includes its share of the bonds, so a formally empty shell has one too.", "Energies are from the Fermi level, and states are counted down to −12 eV, or −17 for Zr 4d and S 3p. A shell may have gaps between its marks, so its centre is a mean and needn't be a level. Weight in a distant band can pull a mark far out, and the centre too.", "Densities of states are of both spins, and are converged to about 5%, except beside narrow peaks and in dips. Those at the Fermi level are averaged over about 0.1 eV, so beside a steep edge they take in its tail.", "The rest of the states lies in shells that aren't named, such as most elements' outer s, or in no orbital, as between the atoms. Most metals' empty p shells aren't projected on, so their neighbours' counts and shares take in part of that weight."], "values": {"filled_shells": {"Ag 4d": {"electrons_per_atom": 9.7, "centre_eV": -3.55, "lower_mark_eV": -4.8, "upper_mark_eV": -1.6}, "Zr 4d": {"electrons_per_atom": 2.6, "centre_eV": null, "lower_mark_eV": null, "upper_mark_eV": -1.3}, "S 3p": {"electrons_per_atom": 4.7, "centre_eV": -3.03, "lower_mark_eV": -4.8, "upper_mark_eV": -1.0}}, "states_at_the_fermi_level_per_eV_per_atom": 0.37, "mean_states_per_eV_per_atom_in_ranges_from_the_fermi_level": {"−1.5 to 0 eV": 0.48, "−0.3 to 0 eV": 0.36, "0 to 0.3 eV": 0.22, "0 to 1.5 eV": 0.18}, "shares_at_the_fermi_level_percent": {"S 3p": 66, "Ag 4d": 23, "Zr 4d": 8, "the rest": 3}, "states_at_the_fermi_level_per_eV_per_atom_of_its_element": {"Ag 4d": 0.39, "Zr 4d": 0.13, "S 3p": 0.42}}, "structure": {"cell": {"a": 7.585, "c": 18.814}, "sites": [["Ag", "3a", 0, 0, 0], ["Ag", "6c", 0, 0, 0.3785], ["Zr", "9d", 0.5, 0, 0.5], ["S", "6c", 0, 0, 0.2427], ["S", "18h", 0.1555, 0.8445, 0.0907]], "relaxed_in": "r²SCAN", "starting_structure": "a calculated one from the Alexandria database"}, "ground_state": {"method": "r²SCAN", "program": "our DFT code", "energy_above_hull_meV_per_atom": 34, "magnetic_order": "none"}, "notes_on_the_results": {"notes": ["Part of Zr 4d lies far down, among the s bands, which pull its lower mark down to −10.4 eV, and can pull its centre too, which comes out at −3.80 eV, so neither is given as a value.", "Within 1.5 eV of the Fermi level the density of states, per eV and atom and averaged over about 0.1 eV, is highest (0.95) at the lower end of that range. Within 1.5 eV of the Fermi level it is lowest (0.001) at +0.55 eV."]}, "run_times": {"this_property": ["Our DFT code, r²SCAN single point with density of states (14 atoms, 6×6×6 k-mesh, 11×11×11 k-mesh for the density of states): 28 s on 16 vCPUs (Intel Xeon)."]}}